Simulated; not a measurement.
{"formula": "CaRh2Ge2", "space_group": "I4/mmm", "property": "Seebeck coefficient against doping and temperature", "of": {"carriers": "electrons"}, "method": {"name": "Boltzmann equation at a constant relaxation time, on r²SCAN's bands with spin–orbit coupling", "program": "The DFT code and BoltzTraP2 26.3.1", "known_error": "In our tests on six undoped semimetals at 300 K, it had the wrong sign in four, and missed the measured coefficients by 9 to 177 μV/K. In later tests with the DFT code on ScAs and WSi₂, whose bands overlap by over 1 eV, it had the right signs, and missed their small coefficients by up to 7 μV/K. Our only test on a doped crystal whose bands overlap by over 0.1 eV in r²SCAN was Cu₃SbSe₄, which is really a semiconductor, and there it missed measured coefficients by up to 340 μV/K."}, "notes": ["Each mass is that of one parabolic band with as many electrons and the same conductivity or Seebeck coefficient. Those are of the electrons alone, and count the undoped crystal's own among them.", "The values without an axis are for grains of all orientations side by side.", "While one sign of carrier conducts, the coefficient depends on how the relaxation time changes with energy, and not on its length. The second set of values has scattering in proportion to the density of states, which in doped crystals missed measurements by more, nearly always falling short, and sometimes had the wrong sign. Among undoped semimetals it had the measured sign in CoSi, NbP, NbAs, TaAs and ScAs, but on r²SCAN's bands not in Fe₂VAl.", "Doping only moves the Fermi level in the static crystal's bands, which is crude at 10²¹ per cm³. Phonon drag and polarons are left out, and whether the crystal can be so doped or so heated isn't calculated."], "caution": "Some of these results are doubtful; see the notes after them.", "values": {"net_doping_per_cm3": [1e+18, 1e+19, 1e+20, 1e+21], "seebeck_coefficient_microvolt_per_K": {"300 K": [0, 0, 0, 0], "600 K": [1, 1, 1, 1], "900 K": [1, 1, 2, 2]}, "seebeck_coefficient_with_scattering_by_density_of_states_microvolt_per_K": {"300 K": [7, 7, 7, 8], "600 K": [10, 10, 11, 14], "900 K": [13, 13, 13, 19]}, "seebeck_coefficient_by_axis_microvolt_per_K": {"a": {"300 K": [-2, -2, -2, -3], "600 K": [-3, -3, -3, -3], "900 K": [-3, -3, -3, -3]}, "c": {"300 K": [2, 2, 2, 3], "600 K": [4, 4, 5, 6], "900 K": [6, 6, 6, 8]}}, "conductivity_over_relaxation_time_1e18_per_ohm_m_s": {"300 K": [390, 390, 390, 390], "600 K": [390, 390, 390, 390], "900 K": [390, 390, 390, 380]}, "conductivity_over_relaxation_time_by_axis_1e18_per_ohm_m_s": {"a": {"300 K": [300, 300, 300, 310], "600 K": [300, 300, 300, 310], "900 K": [300, 300, 300, 310]}, "c": {"300 K": [560, 560, 560, 550], "600 K": [560, 560, 550, 540], "900 K": [550, 550, 550, 540]}}, "undoped_seebeck_coefficient_microvolt_per_K": {"300 K": 0, "600 K": 1, "900 K": 1}, "undoped_seebeck_coefficient_with_scattering_by_density_of_states_microvolt_per_K": {"300 K": 7, "600 K": 10, "900 K": 13}, "undoped_seebeck_coefficient_by_axis_microvolt_per_K": {"a": {"300 K": -2, "600 K": -3, "900 K": -3}, "c": {"300 K": 2, "600 K": 4, "900 K": 6}}, "undoped_conductivity_over_relaxation_time_1e18_per_ohm_m_s": {"300 K": 390, "600 K": 390, "900 K": 390}, "undoped_conductivity_over_relaxation_time_by_axis_1e18_per_ohm_m_s": {"a": {"300 K": 300, "600 K": 300, "900 K": 300}, "c": {"300 K": 560, "600 K": 560, "900 K": 550}}, "undoped_carriers_of_each_sign_per_cm3": {"300 K": 5.1e+21, "600 K": 5.2e+21, "900 K": 5.2e+21}, "fermi_level_above_the_conduction_band_bottom_eV": {"300 K": [1.14, 1.14, 1.14, 1.2], "600 K": [1.13, 1.13, 1.14, 1.2], "900 K": [1.13, 1.13, 1.14, 1.19]}, "conductivity_mass_in_electron_masses": {"300 K": [0.97, 0.97, 0.97, 1.0], "600 K": [0.97, 0.97, 0.97, 1.0], "900 K": [0.97, 0.97, 0.97, 1.0]}, "seebeck_mass_in_electron_masses": {"300 K": [0.72, 0.72, 0.73, 0.86], "600 K": [0.72, 0.72, 0.73, 0.81], "900 K": [0.73, 0.73, 0.74, 0.8]}, "overlap_of_these_bands_eV": 2.04}, "structure": {"cell": {"a": 4.143, "c": 10.41}, "sites": [["Ca", "2a", 0, 0, 0], ["Rh", "4d", 0, 0.5, 0.25], ["Ge", "4e", 0, 0, 0.3733]], "relaxed_in": "r²SCAN", "starting_structure": "a calculated one from the Materials Project"}, "ground_state": {"method": "r²SCAN", "program": "dft", "energy_above_hull_meV_per_atom": 0, "magnetic_order": "none"}, "notes_on_the_results": {"notes": ["The undoped crystal's own electrons and holes change the coefficient by 10 μV/K or more up to 10²¹ per cm³ at 300 K, up to 10²¹ at 600 K and up to 10²¹ at 900 K, and the second set's often at heavier doping and lower temperature too. Those values, of which some even have their sign reversed, hang on the overlap, and on giving electrons and holes the same relaxation time. HSE06 gives these bands no gap.", "The bands have an overlap of 2.04 eV, against an overlap of 2.01 eV without spin–orbit coupling. A narrow gap or an overlap can change much with the method, and these results with it.", "Within 0.3 eV of their bottom, the conduction bands have minima at the zone-boundary point k = (0.5, 0.5, 0.5) (2 valleys). Here k is in the reciprocal axes of the conventional cell. Valleys with a barrier of under 15 meV between them count as one.", "BoltzTraP2 interpolated the bands from 832 k-points that symmetry leaves distinct, and misses further points in and around the overlap by about 4 meV.", "If the real crystal has a gap, even HSE06 may leave it too narrow or closed, since the structure was relaxed without one, which can move the bonds that set it.", "The undoped values hang on the overlap, and the coefficient above all on the assumption that electrons and holes have the same relaxation time.", "No doping that was calculated gives the coefficient the carriers' own sign, so they have no power factor."]}, "run_times": {"this_property": ["r²SCAN+SOC single point with band energies, 4 runs (5 atoms, 576 k-points): from 10 s (bands at 60 k-points) to 25 s (bands at 265 k-points) on 16 vCPUs (AMD EPYC), summing to 72 s.", "BoltzTraP2, band interpolation and Boltzmann transport (5 atoms, 9 bands, 832 irreducible k-points): 41 s on 4 vCPUs (AMD EPYC).", "BoltzTraP2, band interpolation and search for valleys (5 atoms, 9 bands, 832 irreducible k-points): 33 s on 4 vCPUs (AMD EPYC).", "Together these used 24 vCPU-minutes."]}}